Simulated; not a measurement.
{"formula": "Bi2RuO6", "space_group": "C2/m", "property": "band gap", "method": {"name": "HSE06, without phonons or spin–orbit coupling", "program": "dft", "known_error": "In our one test on a magnet of a 4d or 5d metal HSE06's gap was about 2 eV wider than the measured one, and in 44 magnetic insulators of 3d metals it missed by 0.7 eV on average."}, "notes": ["Whether the gap is direct is judged in the zone of the magnetic cell, which is twice as large as the crystal's primitive cell and folds its bands.", "Spin–orbit coupling, which is left out, may narrow or close this gap.", "In our tests on 266 insulators with bismuth, it took 0.45 eV off the gap in the median, and up to 1.7.", "HSE06 with spin–orbit coupling isn't set up here for magnets.", "An atomic sphere holds only a third to three quarters of a 4d or 5d ion's spin.", "The remaining notes are on the crystal's structure and ground state.", "The ground state's band edges weren't searched for again with spin–orbit coupling, so its gap with that may be too wide. The ground state's two gaps alone don't show whether spin–orbit coupling has inverted the bands.", "The magnetic orders were compared without spin–orbit coupling, which is strong on Ru, and can change which is lowest.", "r²SCAN can choose the wrong magnetic order, or give one to a crystal that really has none."], "caution": "Some of these results are doubtful; see the notes after them.", "values": {"band_gap_eV": 1.37, "gap_type": "indirect, but nearly direct", "least_direct_gap_eV": 1.38, "band_gap_with_spin_orbit_eV": null, "sizes_of_the_largest_moments_within_atomic_spheres_μB": {"Ru": 0.82}}, "structure": {"cell": {"a": 15.846, "b": 3.809, "c": 8.064, "beta": 102}, "sites": [["Bi", "4i", 0.1629, 0, 0.0712], ["Bi", "4i", 0.177, 0, 0.6068], ["Ru", "4i", 0.4977, 0, 0.2951], ["O", "4i", 0.0045, 0, 0.7016], ["O", "4i", 0.2312, 0, 0.3635], ["O", "4i", 0.2549, 0, 0.8826], ["O", "4i", 0.3887, 0, 0.1693], ["O", "4i", 0.4258, 0, 0.8363], ["O", "4i", 0.4222, 0, 0.4894]], "relaxed_in": "r²SCAN", "starting_structure": "a guess, made by putting other elements into another crystal's structure, and relaxing or resizing it with learned potentials"}, "ground_state": {"method": "r²SCAN", "program": "dft", "energy_above_hull_meV_per_atom": 0, "band_gap_eV": 0.4, "band_gap_with_spin_orbit_eV": 0.38, "magnetic_order": "antiferromagnetic"}, "notes_on_the_results": {"notes": ["HSE06 can hold up moments and open a false gap in a compound of a 4d or 5d metal that is really a metal, as many ruthenates and molybdates are."]}, "run_times": {"this_property": ["HSE06 single point with band energies (36 atoms, 18 k-points, bands at 6 k-points, spin-polarised): 8.2 min on 32 vCPUs (Intel Xeon)."]}}